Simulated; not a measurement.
{"formula": "GaAlO3", "space_group": "Pna2_1", "property": "point defect", "of": {"defect": "O vacancy", "site": ["O", "4a", 0.1491, 0.8308, 0.8223]}, "method": {"name": "DD-RSH-CAM supercell at one k-point, with the atoms held where r²SCAN left them after a search in PBEsol, and corrected for its size", "program": "VASP 6.6.1, with our DFT code for the band gap and the permittivities, and pydefect 0.10.1 for the correction", "known_error": "Seven anion vacancies' levels were 0.2 eV from measured ones on average."}, "notes": ["The remaining notes are on the crystal's structure and ground state.", "The gap in r²SCAN is typically 20 to 30% too narrow, by our tests."], "caution": "Some of these results are doubtful; see the notes after them.", "values": {"host_band_gap_eV": 7.0, "stable_charges": [2, 1, 0], "further_charges_may_be_stable": true, "transition_levels": [{"charges": "+2/+1", "above_valence_band_eV": 5.39, "below_conduction_band_eV": 1.62}, {"charges": "+1/0", "above_valence_band_eV": 5.52, "below_conduction_band_eV": 1.49}]}, "structure": {"cell": {"a": 4.94, "b": 8.513, "c": 9.063}, "sites": [["Ga", "4a", 0.1811, 0.1495, 0], ["Ga", "4a", 0.1848, 0.8421, 0.1862], ["Al", "4a", 0.1787, 0.4659, 0.2016], ["Al", "4a", 0.1888, 0.1576, 0.4093], ["O", "4a", 0.0175, 0.6793, 0.0592], ["O", "4a", 0.0301, 0.3359, 0.0597], ["O", "4a", 0.0372, 0.0126, 0.5605], ["O", "4a", 0.1491, 0.8308, 0.8223], ["O", "4a", 0.1511, 0.5073, 0.7909], ["O", "4a", 0.1685, 0.155, 0.7954]], "relaxed_in": "r²SCAN", "starting_structure": "a calculated one from the Materials Project"}, "ground_state": {"method": "r²SCAN", "program": "our DFT code", "energy_above_hull_meV_per_atom": 30, "magnetic_order": "none"}, "notes_on_the_results": {"notes": ["Charges from +2 to 0 were calculated, in a supercell of 80 atoms whose images lie 9.8 Å apart. There, at one mean-value k-point, away from Γ, VASP relaxed nine defect structures with PBEsol, and then, with r²SCAN, the best at each charge that the defect held. A relaxation stops, often at its first step in the second functional, once it is predicted to gain under 4 meV more in the first or 8 meV in the second, and that gain is counted. One that runs out of steps may have up to 50 meV left. The size correction (after Kumagai and Oba) uses a static permittivity of 13.6 to 15.5 by axis. Of three sites it is on the one that is lowest at a charge of +2, by 0.09 and 0.22 eV in PBEsol. Its other charges were started only there, and on another site its levels may differ. Of the six sites that O has, only three were calculated.", "VASP then ran DD-RSH-CAM on three of the defect's structures and on the perfect cell, with the atoms held. Those are the states that were stable in r²SCAN or might become so, and the hybrid hasn't tested any other charge. The valence-band top is the perfect cell's highest level, moved by r²SCAN's step from its k-point to the true top, and the gap of 7.0 eV is DD-RSH-CAM's by our DFT code. DD-RSH-CAM's share of exact exchange falls from 100% at short range to 29% at long range, which is the inverse of the crystal's electronic permittivity, and is half way between at 0.3 Å.", "As the Fermi level rises through the gap, the defect's charge goes from +2 to +1, then 0. (+2/+1) lies 5.39 eV above the valence-band top and 1.62 eV below the conduction-band bottom. (+1/0) lies 5.52 eV above the valence-band top and 1.49 eV below the conduction-band bottom. No negative state was found to be stable in the gap.", "Counting from the valence-band top, the study from r²SCAN's energies, in HSE06's gap of 5.3 eV, has (+2/+1) at 4.07 eV; (+1/0) at 4.19 eV. That puts (+2/+1) 1.21 eV and (+1/0) 1.09 eV below HSE06's conduction-band bottom.", "At a charge of +2, its 3 nearest Al (at first 1.80 to 1.85 Å away) move by 0.3 to 0.5 Å outwards. At a charge of +1, with one unpaired electron and 40% of the atoms' spin on three Al and one O, its 3 nearest Al (at first 1.80 to 1.85 Å away) move about 0.2 Å outwards. At a charge of 0, its 3 nearest Al (at first 1.80 to 1.85 Å away) move by up to 0.3 Å inwards.", "No run was made at a negative charge, since the search stops where PBEsol shows no level of the defect's own for more electrons, so such a state isn't ruled out.", "The charge +1 is stable by only 0.06 eV, which is within this method's error, so it may not be stable at all. In our tests on nine oxides of Zn, Cd or main-group metals, DD-RSH-CAM's gap was always wider than the measured one, by 0.7 eV on average. So this gap may be too wide, and levels may lie nearer one edge or both than is given.", "Another form of this crystal is 3 meV per atom lower, so this one may be unstable to a distortion that this supercell can't hold."]}, "run_times": {"this_property": ["Our DFT code, r²SCAN DFPT permittivity and Born charges with their ground state (40 atoms, 24 k-points, further k-points of its own for the field's response): 35 s on 16 vCPUs (AMD EPYC).", "Our DFT code, RPA@r²SCAN dielectric matrix at one q-point with its ground state (40 atoms, 2 k-points, 1,590 empty bands, 150 eV screening cutoff): 63 s on 16 vCPUs (AMD EPYC).", "Our DFT code, DD-RSH-CAM single point (40 atoms, 16 k-points): 3.3 min on 16 vCPUs (AMD EPYC).", "Our DFT code, DD-RSH-CAM's screened stand-in single point with band energies (40 atoms, 16 k-points, bands at 1 k-point): 2.8 min on 16 vCPUs (AMD EPYC).", "Our DFT code, r²SCAN single point (40 atoms, 24 k-points): 20 s on 4 vCPUs (AMD EPYC).", "Our DFT code, HSE06 single point with band energies (40 atoms, 16 k-points, bands at 1 k-point): 2.2 min on 16 vCPUs (AMD EPYC).", "Our DFT code, r²SCAN single point with band energies (40 atoms, 54 k-points, bands at 4 k-points): 14 s on 16 vCPUs (AMD EPYC).", "Our DFT code, r²SCAN DFPT Γ-point phonons, permittivity and Born charges with their ground state (40 atoms, 24 k-points, further k-points of its own for the field's response): 2.5 min on 16 vCPUs (AMD EPYC).", "pydefect, finite-size charge corrections, 10 runs: 2 to 3 s each on 4 vCPUs (AMD EPYC), summing to 24 s.", "Its runs, timed or not, include those on the perfect crystal, and the semilocal search for the defect's structures."]}}